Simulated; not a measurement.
{"formula": "SrPdAs", "space_group": "P-6m2", "property": "orbital make-up of the electronic states", "method": {"name": "r²SCAN, with Löwdin's projections of the states", "program": "our DFT code", "known_error": "In our tests on 61 crystals, our DFT code and VASP agreed within 0.05 eV on a centre and 1 point on a share nine times in ten, but another choice of orbitals often changes a share by 10 to 60% of itself, and typically moves a centre by 0.1 eV, or by 0.3 for an early metal's d and 0.7 for a metal's p."}, "notes": ["Our DFT code projects the states on free atoms' orbitals, made orthogonal by Löwdin's method, and our own script averages over energy, so counts and shares are approximate.", "A shell's centre is the mean energy of the middle 80% of its filled states, over all its element's atoms, and its marks are the means around their 10% and 90% points. Its count includes its share of the bonds, so a formally empty shell has one too.", "Energies are from the Fermi level, and states are counted down to −12 eV, or −17 for As 4s and As 4p. A shell may have gaps between its marks, so its centre is a mean and needn't be a level. Weight in a distant band can pull a mark far out, and the centre too.", "Densities of states are of both spins, and are converged to about 5%, except beside narrow peaks and in dips. Those at the Fermi level are averaged over about 0.1 eV, so beside a steep edge they take in its tail.", "The rest of the states lies in shells that aren't named, such as most elements' outer s, or in no orbital, as between the atoms. Most metals' empty p shells aren't projected on, so their neighbours' counts and shares take in part of that weight.", "The empty d shell of Sr is projected on for the shares, and not for the counts.", "The d shell of Sr is wide enough to take in part of the neighbours' states, so its weight at the Fermi level can be too high."], "structure": {"cell": {"a": 4.287, "c": 13.393}, "sites": [["Sr", "1a", 0, 0, 0], ["Sr", "2g", 0, 0, 0.3338], ["Pd", "1d", "1/3", "2/3", 0.5], ["Pd", "2i", "2/3", "1/3", 0.1662], ["As", "1f", "2/3", "1/3", 0.5], ["As", "2h", "1/3", "2/3", 0.1668]], "relaxed_in": "r²SCAN", "starting_structure": "a calculated one from the Alexandria database"}, "values": {"filled_shells": {"Pd 4d": {"electrons_per_atom": 9.4, "centre_eV": -2.82, "lower_mark_eV": -4.3, "upper_mark_eV": -1.2}, "As 4s": {"electrons_per_atom": 1.7, "centre_eV": -10.76, "lower_mark_eV": -11.1, "upper_mark_eV": -6.9}, "As 4p": {"electrons_per_atom": 4.2, "centre_eV": -2.48, "lower_mark_eV": -4.5, "upper_mark_eV": -0.3}}, "states_at_the_fermi_level_per_eV_per_atom": 0.52, "mean_states_per_eV_per_atom_in_ranges_from_the_fermi_level": {"−1.5 to 0 eV": 0.73, "−0.3 to 0 eV": 0.84, "0 to 0.3 eV": 0.36, "0 to 1.5 eV": 0.22}, "shares_at_the_fermi_level_percent": {"As 4p": 47, "Pd 4d": 31, "Sr 4d": 16, "As 4s": 1, "the rest": 4}, "states_at_the_fermi_level_per_eV_per_atom_of_its_element": {"Sr 4d": 0.26, "Pd 4d": 0.48, "As 4s": 0.021, "As 4p": 0.74}}, "ground_state": {"method": "r²SCAN", "program": "our DFT code", "energy_above_hull_meV_per_atom": 0, "magnetic_order": "none"}, "notes_on_the_results": {"notes": ["Within 1.5 eV of the Fermi level the density of states, per eV and atom and averaged over about 0.1 eV, is highest (0.93) at −0.50 eV. It stays above half of that from −2.88 to +0.08 eV, which reaches beyond those 1.5 eV. Within 1.5 eV of the Fermi level it is lowest (0.15) at +1.20 eV."]}, "run_times": {"this_property": ["Our DFT code, r²SCAN single point with density of states, 2 runs (9 atoms, 300 k-points, 1,620-point k-mesh for the density of states): 33 to 62 s each on 16 vCPUs (Intel Xeon).", "Of these, the runs added for the analysis of the shells (methods run: r²SCAN) used 17 vCPU-minutes.", "Of these, the runs added for the analysis of the Fermi level (methods run: r²SCAN) used 8.8 vCPU-minutes.", "A calculation may also rest on runs that weren't added for it."]}}